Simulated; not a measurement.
{"formula": "Pd2Cu3Ag2", "space_group": "C2/m", "property": "optical response and colour of a metal", "method": {"name": "r²SCAN", "program": "dft", "known_error": "In our tests on 21 metals, its reflectance near 633 nm missed the measured one by 4 percentage points in the median, but by 19 to 28 in copper, TiN and AuAl₂, and in an earlier test by 38 in VN."}, "notes": ["The spectrum is that of independent particles, without local fields or spin–orbit coupling. The free electrons' damping isn't calculated, but taken as 0.1 eV. The transitions between bands are smeared by 0.1 eV, and their lifetimes, which would smooth peaks and dips, are left out.", "A reflectance is a flat surface's at normal incidence, and the colour is that of its mirror reflection in daylight. They and ε are means over polarisations. The film is free-standing and has that mean ε, and the sunlight is AM1.5G. The sphere is far smaller than the wavelength, and a value for a range is a mean over photon energy.", "r²SCAN puts the filled d bands of Cu and Ag too high, so any transitions from them begin too low, in a true metal by some tenths of an eV.", "The lowest plasmon is taken as the first energy at which ε₁ rises through zero with an ε₂ under 2, or under 5 if that zero is sharp."], "values": {"unscreened_plasma_energy_of_free_electrons_eV": 6.17, "least_unscreened_plasma_energy_over_polarisations_eV": 5.37, "polarisation_of_plasmon_and_onset": "in the direction in which the crystal conducts best", "lowest_plasmon_eV": null, "interband_onset_eV": null, "reflectance_percent": {"450 nm": 52, "550 nm": 58, "633 nm": 63, "650 nm": 64}, "permittivity_at_633_nm": {"ε1": -8.5, "ε2": 14}, "interband_ε2": {"0.5 eV": 65, "0.75 eV": 30, "1 eV": 20, "1.25 eV": 16, "1.5 eV": 16, "2 eV": 13, "3 eV": 9.4, "5 eV": 4.8}, "plasmonic_quality_−ε1/ε2_at_633_nm": 0.62, "colour_CIELAB": {"L*": 81, "a*": 1, "b*": 6, "C*": 6}, "sunlight_absorbed_by_an_opaque_piece_percent": 32, "daylight_through_a_10_nm_film_percent": 33, "width_of_hyperbolic_range_eV": 0.0, "absorption_of_a_small_sphere_in_water_um2_per_um3": {"400 to 700 nm": 23, "700 to 1350 nm": 5.0}, "mean_interband_ε2_from_800_to_2500_nm": 25}, "structure": {"cell": {"a": 8.63, "b": 3.899, "c": 5.915, "beta": 95.86}, "sites": [["Pd", "4i", 0.4348, 0, 0.2577], ["Cu", "2a", 0, 0, 0], ["Cu", "4i", 0.2747, 0, 0.8683], ["Ag", "4i", 0.1454, 0, 0.4206]], "relaxed_in": "r²SCAN", "starting_structure": "a calculated one from the Alexandria database"}, "ground_state": {"method": "r²SCAN", "program": "dft", "energy_above_hull_meV_per_atom": 53, "magnetic_order": "none"}, "notes_on_the_results": {"notes": ["The free electrons' plasma energy is 6.17 eV (6.9 perpendicular to the bc plane, 6.2 along b and 5.4 along c). The plasmon is given for light polarised in the direction in which the crystal conducts best. That polarisation's ε₁ first rises through zero at 7.20 eV, but with an ε₂ of 2.6 that is too damped to count as a plasmon. With such a loss a zero counts only if its width is under a fifth of its energy, and this one's width is more than that energy. That polarisation has no plasmon up to 24 eV.", "For light polarised in the direction in which the crystal conducts best, the ε₂ of the transitions between bands is already over 1 at 0.3 eV, the lowest energy that is looked at, so no onset is given.", "At 633 nm, depending on the polarisation, the reflectance runs from 62 to 64%, a contrast of 2 points.", "The absorption of a small sphere of it in water has no strong, clear peak between 0.5 and 5 eV, but rises to 97 μm² per μm³ by 5 eV. The sphere's plasmon needs ε₁ near −3.5 and a small ε₂.", "From 6.90 eV to 7.21 eV, ε₁ is negative for one polarisation and positive for another. But to count as hyperbolic it has to be larger in size than ε₂ in both, and no such range is 0.05 eV wide. Within that stretch it comes nearest at 7.05 eV, where ε is −0.14 + 2.7i at 21° from a and 0.13 + 2.6i at 15° from c."]}, "run_times": {"this_property": ["r²SCAN single point with independent-particle optics (7 atoms, 576 k-points, 109 bands, k·p interpolation between the k-points): 2.8 min on 4 vCPUs (AMD EPYC)."]}}